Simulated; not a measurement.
{"formula": "LaRh6SiSb3", "space_group": "P-6m2", "property": "relaxed structure and formation energy", "method": {"name": "r²SCAN", "program": "dft", "known_error": "On compounds other than oxides and halides in our tests, it missed measured formation enthalpies by 0.06 eV per atom and volumes by 1.6% on average. Its competing phases and elements may have used any of our builds. Put on one zero, their energies agreed within 0.13 meV per atom in nine of ten, but about one magnetic run in fifty ended in another state."}, "notes": ["A learned potential took the relaxation's first steps, and DFT finished it. No distortion of lower symmetry was looked for, except any that an order of spins or orbitals brings, so the crystal may be unstable against one.", "The values with spin–orbit coupling rest on a further run, with no atom moved. All the others leave it out.", "The hull is built from a list of measured and predicted phases of these elements, in the same method. Most of those were relaxed by a learned potential and then loosely by DFT, which in a few left the potential's cell as it was.", "In our tests the cohesive energies of 22 transition metals missed by 0.4 eV per atom on average, and a compound carries its elements' errors in proportion.", "The states at the Fermi level are averaged over about 0.1 eV.", "A label such as Rh1 counts that element's sites, in the structure's order.", "Our list of phases has no other structure of this formula, so none was compared."], "structure": {"cell": {"a": 7.443, "c": 4}, "sites": [["La", "1a", 0, 0, 0], ["Rh", "3j", 0.5241, 0.4759, 0], ["Rh", "3k", 0.2095, 0.7905, 0.5], ["Si", "1c", "1/3", "2/3", 0], ["Sb", "3k", 0.807, 0.193, 0.5]], "relaxed_in": "r²SCAN", "before_relaxation": {"source": "a calculated one from the Open Quantum Materials Database", "space_group": "P-6m2", "cell": {"a": 7.493, "c": 4.026}, "sites": [["La", "1a", 0, 0, 0], ["Rh", "3j", 0.5252, 0.4748, 0], ["Rh", "3k", 0.2091, 0.7909, 0.5], ["Si", "1c", "1/3", "2/3", 0], ["Sb", "3k", 0.8074, 0.1926, 0.5]]}}, "values": {"formation_energy_eV_per_atom": -0.745, "energy_above_hull_meV_per_atom": 7, "cohesive_energy_eV_per_atom": 5.19, "band_gap_eV": 0.0, "states_at_fermi_level_per_eV_per_atom": 0.57, "unenhanced_sommerfeld_coefficient_mJ_per_K2_per_mol_of_atoms": 1.34, "density_g_per_cm3": 9.95, "volume_Å3_per_atom": 17.45, "magnetic_order": "none", "formation_energy_with_spin_orbit_eV_per_atom": -0.74, "band_gap_with_spin_orbit_eV": 0.0, "states_at_fermi_level_with_spin_orbit_per_eV_per_atom": 0.57, "dimensions_of_bonding": 3, "is_polar": false, "nearest_neighbours_Å": {"Rh–Si": 2.46, "Rh–Sb": 2.6, "La–Sb": 3.19}, "neighbours": {"La": "6 Sb at 3.19 Å, 12 Rh (6 at 3.36 and 6 at 3.73 Å) and 2 La at 4.00 Å", "Rh1": "1 Si at 2.46 Å, 4 Sb at 2.71 Å and 6 Rh (4 at 2.94 and 2 at 3.18 Å)", "Rh2": "2 Si at 2.56 Å, 2 Sb at 2.60 Å, 6 Rh (2 at 2.76 and 4 at 2.94 Å) and 2 La at 3.36 Å", "Si": "9 Rh (3 at 2.46 and 6 at 2.56 Å)", "Sb": "6 Rh (2 at 2.60 and 4 at 2.71 Å), 2 Sb at 3.13 Å and 2 La at 3.19 Å"}, "lowest_mixture_of_other_formulas": [{"formula": "LaRh6Sb4", "space_group": "P-6m2", "share_of_atoms": 0.643, "formation_energy_eV_per_atom": -0.661, "structure_is_from": "OQMD"}, {"formula": "La2Rh12Si7", "space_group": "P-3", "share_of_atoms": 0.273, "formation_energy_eV_per_atom": -0.989, "structure_is_from": "Alexandria"}, {"formula": "RhSb", "space_group": "Pnma", "share_of_atoms": 0.052, "formation_energy_eV_per_atom": -0.524, "structure_is_from": "the Materials Project"}, {"formula": "LaRh2Sb2", "space_group": "P4/nmm", "share_of_atoms": 0.033, "formation_energy_eV_per_atom": -0.944, "structure_is_by_analogy": true}], "energy_above_that_mixture_meV_per_atom": 7}, "notes_on_the_results": {"notes": ["The formation energy is relative to double hcp La, fcc Rh, diamond Si and rhombohedral Sb.", "The relaxed crystal is itself among the listed phases, one from OQMD.", "No lower state came from starting with parallel or opposed spins."]}, "run_times": {"relaxation_and_ground_state": ["The learned potential PET-MAD, first guess at the structure, which DFT may not use (11 atoms): 18 s on 4 vCPUs (Intel Xeon).", "r²SCAN single point, 11 runs (11 atoms): from 13 s (225 k-points, light settings) to 44 s (225 k-points, spin-polarised, light settings) on 4 vCPUs (AMD EPYC), summing to 4.8 min.", "r²SCAN single point, 3 runs (spin-polarised, light settings): from 16 s (22 atoms, 5×5×5 k-mesh) to 28 s (22 atoms, 162 k-points) on 16 vCPUs (AMD EPYC), summing to 60 s.", "r²SCAN relaxation (11 atoms, 250 k-points, 5 steps): 11 s on 16 vCPUs (AMD EPYC).", "r²SCAN single point with band energies (11 atoms, 270 k-points, bands at 120 k-points): 18 s on 16 vCPUs (AMD EPYC).", "r²SCAN single point with density of states (11 atoms, 112 k-points, 896-point k-mesh for the density of states): 28 s on 4 vCPUs (AMD EPYC).", "r²SCAN+SOC single point with density of states (11 atoms, 112 k-points, 896-point k-mesh for the density of states): 28 s on 16 vCPUs (AMD EPYC).", "Together these used 53 vCPU-minutes."]}}